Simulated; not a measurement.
{"formula": "Gd5Fe2B6", "space_group": "R-3m", "property": "magnetic ground state among collinear orders", "method": {"name": "r²SCAN", "program": "dft", "known_error": "On metals of V to Ni other than oxides and halides in our tests, it told rightly whether a magnet has a net moment or is an antiferromagnet in 82 of 96, made strong magnets' net moments 14% too large on average, and gave moments to 13 of 22 that have no magnetic order. Its competing phases and elements may have used one too. Put on one zero, their energies agreed within 0.13 meV per atom in nine of ten, but about one magnetic run in fifty ended in another state."}, "notes": ["The moments are spins alone, and a site's is that within a sphere whose radius is about 0.4 of its atom's shortest bond.", "A label such as Gd1 counts that element's sites, in the structure's order.", "The polarisation is averaged over about 0.1 eV.", "Moments that are too large can reverse the polarisation's sign, as they do in iron.", "In our tests r²SCAN made most magnetic metals' net moments too large, a few by over half. A weak moment can be several times too large, and even a large one may not be real."], "caution": "Some of these results are doubtful; see the notes after them.", "structure": {"cell": {"a": 5.421, "c": 23.984}, "sites": [["Gd", "3a", 0, 0, 0], ["Gd", "6c", 0, 0, 0.2501], ["Gd", "6c", 0, 0, 0.4165], ["Fe", "6c", 0, 0, 0.1196], ["B", "18g", 0.333, 0, 0.5]], "relaxed_in": "r²SCAN", "starting_structure": "a calculated one from the Open Quantum Materials Database"}, "values": {"magnetic_order": "ferrimagnetic", "kind_of_order_is_decided_in_this_method": true, "net_moment_μB_per_formula_unit": 35.3, "magnetisation_T": 2.02, "site_moments_μB": {"Gd1": 7.36, "Gd2": 7.15, "Gd3": 7.15, "Fe": -1.71}, "spin_polarisation_at_fermi_level_percent": 13, "list_of_orders": [{"order": "the ground state's order (spins opposed in none of the Fe–Fe pairs at 3.86 Å, none of the Gd2–Gd3 pairs at 3.13 Å, none of the Gd1–Gd3 pairs at 3.71 Å and all of the Fe–Gd1 pairs at 2.87 Å)", "energy_meV_per_magnetic_atom": 0}, {"order": "spins opposed in 2/3 of the Fe–Fe pairs at 3.86 Å, 2/3 of the Gd2–Gd3 pairs at 3.13 Å, 1/3 of the Gd1–Gd3 pairs at 3.71 Å and all of the Fe–Gd1 pairs at 2.87 Å", "energy_meV_per_magnetic_atom": 8.3}, {"order": "spins opposed in none of the Fe–Fe pairs at 3.86 Å, half of the Gd2–Gd3 pairs at 3.13 Å, none of the Gd1–Gd3 pairs at 3.71 Å and all of the Fe–Gd1 pairs at 2.87 Å", "energy_meV_per_magnetic_atom": 16.8}, {"order": "spins opposed in all of the Fe–Fe pairs at 3.86 Å, none of the Gd2–Gd3 pairs at 3.13 Å, none of the Gd1–Gd3 pairs at 3.71 Å and all of the Fe–Gd1 pairs at 2.87 Å", "energy_meV_per_magnetic_atom": 17.7}]}, "ground_state": {"method": "r²SCAN", "program": "dft", "energy_above_hull_meV_per_atom": 0}, "notes_on_the_results": {"notes": ["By their coarse meshes of k-points, the list's energies can be several meV off.", "Spins are opposed in all of the Fe–Gd1 pairs at 2.87 Å and in all of the Fe–Gd2 pairs at 3.13 Å.", "This is the lowest state found from 55 collinear starts. The list's distances and energies, per Gd or Fe atom, are from rougher runs with fewer k-points, on the structure relaxed from parallel spins. Some spins of a parallel start turned over by themselves, so there is no relaxed parallel state to compare with. The list leaves out further states, from +18.6 up."]}}